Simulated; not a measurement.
{"formula": "Tl2HgPaBr6", "space_group": "P1", "property": "refractive index and optical absorption", "method": {"name": "r²SCAN+rVV10 by independent particles, moved to HSE06's gap, without excitons, local fields, phonons or spin–orbit coupling", "program": "dft", "known_error": "We have no test on magnets, and in our tests on 54 other crystals with direct gaps over 1.2 eV, it missed the refractive index measured below the gap by 3% on average."}, "notes": ["Spin–orbit coupling, which is left out, splits a partly filled f shell, and may change the gap and this spectrum markedly.", "The onsets share the error of HSE06's gap. We have no test on such magnets, and in our tests on four magnetic dioxides of actinides HSE06 missed the measured gap by 0.3 eV on average.", "Coordinates of k are in the reciprocal axes of the conventional cell.", "The remaining notes are on the crystal's structure and ground state.", "Few compounds of Pa have been made, so a missing competing phase is likelier than usual.", "A partly filled 5f shell has several states in r²SCAN, and a calculation can end in one that is up to 0.1 eV per atom above the lowest, with another gap and another ranking of the magnetic orders.", "r²SCAN puts the filled 5f levels of protactinium too high and the empty ones too low, so the real gap may be much wider than r²SCAN's, as it was by 1.5 to 2 eV in our tests of three dioxides.", "With spin–orbit coupling a gap in r²SCAN+rVV10 is usually too narrow, so it needn't be nearer the real one than the gap without.", "r²SCAN+rVV10 can choose the wrong magnetic order, or give one to a crystal that really has none."], "caution": "Some of these results are doubtful; see the notes after them.", "values": {"refractive_index_at_long_wavelengths": 1.97, "electronic_permittivity": 3.89, "refractive_index_at_589_nm": 2.03, "refractive_index_at_589_nm_by_polarisation": {"at 24° from a": 1.98, "at 18° from c": 2.03, "at 47° from b": 2.07}, "birefringence_at_long_wavelengths": 0.071, "birefringence_at_589_nm": 0.082, "abbe_number": 25, "onset_of_direct_absorption_at_1_per_μm_eV": 4.29, "onset_above_band_gap_eV": 1.28, "onset_of_direct_absorption_at_10_per_μm_eV": 5.09, "direct_absorption_at_589_nm_per_μm": 0, "efficiency_of_an_ideal_solar_cell_0.5_μm_thick_by_direct_absorption_percent": 1.0}, "structure": {"cell": {"a": 6.675, "b": 9.403, "c": 7.57, "alpha": 68.76, "beta": 63.51, "gamma": 59.39}, "sites": [["Tl", "1a", 0, 0, 0], ["Tl", "1a", 0.6208, 0.2956, 0.6854], ["Hg", "1a", 0.4147, 0.2534, 0.1929], ["Pa", "1a", 1.0069, 0.7175, 0.6017], ["Br", "1a", 0.2805, 0.654, 0.8388], ["Br", "1a", 0.4494, 0.556, 0.3171], ["Br", "1a", 0.5893, -0.0818, 0.8754], ["Br", "1a", 0.7566, 0.7716, 0.3604], ["Br", "1a", 1.0066, 0.3971, 0.7929], ["Br", "1a", 1.0586, 0.0213, 0.3889]], "relaxed_in": "r²SCAN+rVV10", "starting_structure": "a calculated one from the Alexandria database"}, "ground_state": {"method": "r²SCAN+rVV10", "program": "dft", "energy_above_hull_meV_per_atom": 80, "magnetic_order": "ferromagnetic", "kind_of_order_is_decided_in_this_method": false}, "notes_on_the_results": {"notes": ["Every transition is moved up by 1.85 eV, which makes the least direct gap 3.03 eV, as in HSE06. That is also its band gap, to within 0.02 eV.", "The transition across r²SCAN+rVV10's least direct gap, at the zone-boundary point k = (0.5, 0, 0.5), is forbidden or nearly so: its Kane energy 2|p|²/m is under 0.01 eV. The first transition at that point whose mean Kane energy is 1 eV or more lies 2.39 eV higher.", "Direct absorption that is under 1 per μm, but can still matter in a thick piece, begins at the least direct gap of 3.03 eV.", "Some polarisation reaches 1 per μm at 3.18 eV, but from 3.23 to 3.47 eV none does, and only at 4.38 eV do they all. The first polarisation lies at 11° from a and the last at 40° from b, 58° apart. In between, the strongest absorption falls back to 0.00 per μm, at 3.34 eV.", "Up to 10 eV, the mean ε₂, smoothed by 0.1 eV, has a peak of 6.4 at 7.5 eV.", "Sunlight (AM1.5G) offers 1.8 mA/cm² above the band gap of 3.02 eV, of which a film 500 nm thick on a mirror, with no reflection at its front, absorbs 0.4. With only the radiative loss of a perfect absorber with that gap, a film's efficiency would be 1.0%. That is as uncertain as the absorption near the edge.", "The shift exceeds the gap that it corrects, so the strength of the absorption near the edge is uncertain. Where that absorption is strong, the index is uncertain too, even at long wavelengths. In a magnet one shift for all transitions is crude, and those within an ion's own shell, which colour many such crystals, are missing. With Tl and Pa, spin–orbit coupling could lower the edge by anything from almost nothing to about 1.2 eV, and no value from this spectrum is corrected for that. If p, d or f levels of Tl, Hg and Pa form a band edge, spin–orbit coupling mixes them, which can brighten a weak or forbidden transition, though not one that parity forbids, and can shrink the spread between polarisations. r²SCAN+rVV10 misplaces the f levels of Pa, so the transitions from or to them are unreliable.", "A weaker band lies below the main absorption, and the onset at 1 per μm may be either's.", "The remaining notes are on the crystal's structure and ground state.", "The crystal's relaxation moved far from the starting structure.", "The ground state's moments on protactinium are the spins alone, without the orbital moments that spin–orbit coupling brings. The real moments on protactinium, and their order, may be quite different, or they may vanish.", "The magnetic order is undecided, since the lowest states are too close to rank with confidence.", "The gap depends on the order: in r²SCAN+rVV10 and on the same k-points, another state, with opposed spins and no net moment, has a gap that is 0.05 eV wider."]}, "run_times": {"this_property": ["HSE06 single point with band energies, 2 runs (10 atoms, 3×3×3 k-mesh, bands at 7 k-points, spin-polarised): 6.8 to 7.3 min each on 16 vCPUs (Intel Xeon).", "PBEsol+U single point, 2 runs (10 atoms, 8 k-points, spin-polarised): 15 to 29 s each on 4 vCPUs (Intel Xeon).", "PBEsol+U search for the lowest filling of the orbitals (10 atoms, 8 k-points, spin-polarised, light settings): 21 s on 4 vCPUs (Intel Xeon).", "r²SCAN+rVV10 single point with independent-particle optics, 2 runs (10 atoms, 120 k-points, spin-polarised): 3.1 min (1 k-point for the optics, 30 empty bands) and 21 min (74 empty bands, k·p interpolation between the k-points) on 16 vCPUs (Intel Xeon).", "Together these used 10 vCPU-hours."]}}